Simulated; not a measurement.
{"material": "amorphous Hf₅₇Zr₂₃Ta₁₅Si₅ oxide", "nominal_atomic_percent": {"Hf": 18.54, "O": 67.48, "Si": 1.63, "Ta": 4.88, "Zr": 7.48}, "how_its_cells_were_made": "The learned potential PET-MAD-S 1.6 cooled 6 melts of about 100 atoms (starting temperature 4000 to 4400 K) at 88 to 96 K/ps, with its pressure corrected to DFT's, to 45% of their starting temperature, and then to 300 K in a few ps. VASP, in r²SCAN+rVV10 without spin, then relaxed each glass's atoms and volume at 0 K. Springs kept the hot anions from pairing. So fast a quench leaves more disorder than a real glass has, and the composition may really crystallise or unmix.", "cells": 6, "density": {"method": "The volume that VASP's r²SCAN+rVV10 gave after the learned potential's quench.", "known_error": "It was 4% from the measured density (root mean square) in 45 oxide glasses and dense films.", "g_per_cm3": 8.1}, "thermal_conductivity": {"method": "Calculated by the harmonic theory of Allen and Feldman, in r²SCAN+rVV10 without spin, by our plane-wave PAW DFT code. That relaxed each cell's atoms again at its volume, to 0.003 eV/Å, and found its force constants by perturbation theory, at 500 eV and Γ. They were interpolated to 4×4×4 wavevectors, with the long-ranged forces of the Born charges. A mode's diffusivity sums its couplings to the others by the heat flux, and we gave that sum's delta function a Gaussian's standard deviation of 1.1 to 1.2 meV, which is four spacings of the lower half of the modes. The modes have Bose–Einstein statistics, and the structure is frozen at every temperature. Anharmonicity, the long free paths of sound waves, any electrons' heat and a film's interfaces are left out.", "known_error": "It usually reads low, and it failed its check on films. For about 55 bulk oxide glasses at room temperature, it gave a median 0.8 of the measured value, and 0.65 to 1.1 for eight in ten. About a quarter of those were measured as diffusivities, which we multiplied by our own heat capacities. For 19 oxide and nitride films the median was 0.8 too, but that range was 0.5 to 1.6, and it predicted the changes between one laboratory's films no better than assuming none. In–Zn and In–Ga–Zn oxides read 0.45 to 0.75, and no oxide of Hf or Zr could be checked. Other temperatures are nearly unchecked, and the cold values can be much lower still, as Si₃N₄'s was at 100 K.", "numerical_tests": "In tests on three to fourteen oxide cells each, other k-points, a higher cutoff or HSE06 moved the value at 300 K by under 2%. Twice the atoms moved Al₂O₃'s by 2%, and SiO₂'s by −1 ± 8%. VASP's force constants, with our own sum, agreed within 3% in two cells.", "cautions": ["Some of these results are doubtful; see the notes after them."], "at_300_k_w_per_m_k": 0.849, "its_standard_error_over_the_cells": 0.01, "by_cell_at_300_k_w_per_m_k": {"1": 0.823, "2": 0.881, "3": 0.878, "4": 0.837, "5": 0.803, "6": 0.87}, "thermal_diffusivity_at_300_k_mm2_per_s": 0.339, "by_temperature_w_per_m_k": {"100 K": 0.409, "150 K": 0.571, "200 K": 0.694, "250 K": 0.784, "300 K": 0.849, "400 K": 0.93, "500 K": 0.976, "600 K": 1.0}, "notes_on_the_results": {"cautions": ["In cells 2 and 4, some interpolated modes away from Γ are imaginary, and are left out."]}}, "minimum_thermal_conductivity": {"method": "Cahill and Pohl's formula, for comparison, with the speeds of sound from Voigt's averages of VASP's r²SCAN+rVV10 elastic constants. For those a learned potential proposed how the ions follow a strain.", "known_error": "For about 75 oxides and nitrides, the value at 300 K was a median 1.0 times the measured one, and 0.7 to 1.6 for eight in ten. Such cells' Young's moduli average about a fifth under the measured ones, so the speeds are probably a tenth low.", "longitudinal_and_transverse_speeds_km_per_s": [4.87, 2.53], "at_300_k_w_per_m_k": 0.93, "at_high_temperature_w_per_m_k": 1.0}, "thermodynamics": {"method": "Our harmonic sums over the same r²SCAN+rVV10 modes of our DFT code, at constant volume.", "known_error": "They weren't checked against measurements. They leave out anharmonicity, expansion, the glass transition and the configurational entropy.", "heat_capacity_j_per_g_k": {"100 K": 0.128, "150 K": 0.192, "200 K": 0.243, "250 K": 0.281, "300 K": 0.309, "400 K": 0.346, "500 K": 0.367, "600 K": 0.38}, "vibrational_entropy_at_300_k_j_per_k_and_mole_of_atoms": 19.6, "zero_point_energy_mev_per_atom": 70.1}, "vibrations": {"method": "Our sums over the same harmonic r²SCAN+rVV10 modes and Allen–Feldman diffusivities of our DFT code, with the cells pooled. A participation ratio is 1 where all atoms share a mode's energy equally.", "known_error": "They weren't checked against measurements. In four cells of various glasses, VASP's wavenumbers agreed within about 5 cm⁻¹ (root mean square). So small a cell describes the lowest band poorly, and overstates a localised mode's participation ratio.", "columns": ["per cent of the modes", "their mean diffusivity in mm²/s", "per cent of the conductivity at 300 K", "their mean participation ratio at Γ", "per cent of the infrared intensity at Γ, by the Born charges of every cell"], "by_wavenumber_per_cm": {"0 to 100": [9.2, 0.547, 19.6, 0.22, 0.9], "100 to 200": [18.3, 0.363, 25.2, 0.3, 4.5], "200 to 300": [15.9, 0.292, 16.3, 0.37, 18.1], "300 to 400": [13.8, 0.314, 13.6, 0.36, 25.3], "400 to 500": [13.5, 0.296, 11.0, 0.33, 19.1], "500 to 600": [11.5, 0.276, 7.3, 0.28, 13.9], "600 to 700": [7.4, 0.297, 4.1, 0.26, 8.1], "700 to 800": [5.4, 0.289, 2.3, 0.22, 4.2], "800 to 900": [3.1, 0.12, 0.4, 0.09, 2.8], "900 to 1000": [1.4, 0.05, 0.1, 0.05, 1.9], "1000 to 1100": [0.4, 0.06, 0.0, 0.03, 1.3]}}, "dielectric_response": {"method": "Perturbation theory in r²SCAN+rVV10 by our DFT code, on a shifted 2×2×2 mesh, with the ions' part from the harmonic modes at Γ. One soft mode can dominate that part in a cell, so these are medians over every cell.", "known_error": "These weren't themselves checked against measurements. In 356 oxide cells both constants were a median 2% above those of a method in VASP, whose static constant erred by about 25% against measured oxides. That one was 1.6 to 1.8 times too high for five of nine films with much La or Zr, and only 0.4 to 0.6 of the four highest measured constants, those of Nb₂O₅, SrTa₂O₆, LaLuO₃ and a bismuth borate.", "electronic_dielectric_constant": 4.46, "static_dielectric_constant": 21.8, "mean_born_charges_e": {"Hf": 5.1, "O": -2.49, "Si": 3.59, "Ta": 5.99, "Zr": 5.17}}, "run_times": ["r²SCAN+rVV10 relaxation, perturbation theory with a field and Allen–Feldman sums in our DFT code, 6 runs (99 to 102 atoms): 670 to 906 s each on 16 vCPUs (AMD EPYC)."]}